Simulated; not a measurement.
{"material": "Mo(110) on SrMoO₄(001) (scheelite structure)", "family": "metal films on oxides and halides", "design": {"metal": "Mo(110)", "substrate": "SrMoO4(001)"}, "interface": "Mo(110) on SrMoO₄(001) (scheelite structure)", "metal_structure": "bcc", "model": "A clean film on a clean face, at 0 K. It is strained to a common cell with at least six of its atoms to a layer, and never to a smaller one or a multiple of that, even where the two lattices match, so it usually meets the face at many different sites. The work of adhesion is the work to part them, or twice the metal's surface energy if that is less. The contact angle follows from it by the Young–Dupré equation.", "method": "r²SCAN+rVV10 with PAW at 450 eV, in the DFT code. The learned potential PET-MAD searched for the face's reconstruction and the film's placing, and DFT relaxed the lowest that it found, with the ceramic's lower half held and the film's outer layers rigid. There is no dipole correction. Each material's crystal and surface energy, and an insulator's band edges, were calculated once beforehand, and aren't among this design's timed runs.", "check_against_measurements": {"summary": "The work of adhesion was compared with published wetting, mostly read at second hand (Harding 1970, Ogino 1973, Li 1992, Gladkikh 2015, and others). Nearly all is of liquid drops, whose works were divided by 0.78, the median ratio of the liquids' measured tensions to the calculated surface energies. On 46 pairs, changes were 0.73 J/m² off, against 0.84 for predicting none, but changes of substrate alone were no better than predicting none, and Fe, Co and Ni on silica came out about 1 J/m² too low. So the least change is supported only for a change of metal. A single contact angle, fitted to all pairs, does better, at 0.60. Pairs that reacted in the laboratory were left out, though some are allowed here, such as Ti on MgO. The angle was not scored, and the height and the barrier are unchecked. Three pairs that were found later, on Y₂O₃ and BaTiO₃, were missed by 0.4 to 0.6 J/m², and leave those figures nearly as they are. Only 16 of the listed crystals were compared, so the rest are unchecked, as are films of Sb, Bi and compounds.", "properties": {"work of adhesion": {"bar": "missed, with an error in a change of 0.73 J/m² where at most 0.45 was allowed, and 73% of signs right where 80% were needed", "least_change_taken_as_resolved": "0.8 J/m²"}}, "failed": {"a work of adhesion's change between two substrates": "an error in a change of 0.68 J/m², against a bar of 0.45 and 0.60 for predicting no change"}}, "warnings": ["A barrier below about 1 eV may be no barrier at all, since r²SCAN's Fermi level stops near its own conduction edge, which lies up to 0.8 eV below HSE06's.", "There is no Hubbard U, and no spin unless the metal is a magnet, so electrons that pass to the oxide's cations are poorly described."], "caution": "Some of these results are doubtful; see the notes after them.", "work_of_adhesion_J_per_m2": 1.63, "work_to_part_J_per_m2": 1.63, "work_to_part_before_sides_relax_J_per_m2": 2.6, "work_to_part_by_PET_MAD_J_per_m2": 1.19, "given_back_as_sides_relax_J_per_m2": {"film": 0.15, "ceramic": 0.82}, "contact_angle_degrees": 121, "metal_surface_energy_J_per_m2": 3.37, "ceramic_surface_energy_mean_of_both_faces_J_per_m2": 0.67, "first_layer_above_highest_ceramic_atom_angstrom": 1.72, "first_layer_to_nearest_ceramic_atom": {"Mo–O": {"least_angstrom": 1.99, "mean_angstrom": 2.36, "film_atoms": 12, "film_atoms_near_the_least": 9, "near_means_within_angstrom": 0.35}, "Mo–Sr": {"least_angstrom": 3.36, "mean_angstrom": 3.65, "film_atoms": 12, "film_atoms_near_the_least": 8, "near_means_within_angstrom": 0.35}, "Mo–Mo": {"least_angstrom": 2.86, "mean_angstrom": 3.3, "film_atoms": 12, "film_atoms_near_the_least": 6, "near_means_within_angstrom": 0.35}}, "in_the_top_angstrom_of_a_cell_of_the_bare_face": "2 O, 1 Sr and 1 Mo", "area_angstrom2": 87.0, "film_principal_strains": [0.049, -0.011], "angle_as_laid_between_film_shortest_in_plane_bond_and_face_shortest_repeat_degrees": 0.0, "k_mesh": [5, 2, 1], "electron_barrier_with_HSE06_edges_eV": 0.8, "ceramic_HSE06_gap_on_its_mesh_eV": 5.23, "barrier_range_over_the_middle_atoms_eV": 0.65, "barrier_definition": "The bulk's HSE06 conduction edge, lined up on the electrostatic potential at the slab's middle atoms, less the slab's r²SCAN+rVV10 Fermi level. The range is the span of those atoms' line-ups. That span is between single sites of a thin, relaxed slab, and isn't the mean's error. In 173 test designs the innermost atoms alone moved the mean by at most about 0.25 eV.", "bulk_HSE06_and_r2SCAN_edges_seconds_on_16_CPUs": 236, "crystals": ["SrMoO₄ is indexed in I41/a, with a = 5.385 Å, c = 11.894 Å, as DFT relaxed it. It started from the Crystallography Open Database's entry 4001303, which PET-MAD relaxed first."], "structure_relaxed_by_PET_MAD": {"cell_angstrom": [[5.385, 0.0, 0.0], [0.0, 16.154, 0.0], [0.0, 0.0, 30.435]], "elements": ["O", "O", "O", "O", "O", "O", "Sr", "Sr", "Sr", "Mo", "Mo", "Mo", "O", "O", "O", "O", "O", "O", "O", "O", "O", "O", "O", "O", "Sr", "Sr", "Sr", "Mo", "Mo", "Mo", "O", "O", "O", "O", "O", "O", "O", "O", "O", "O", "O", "O", "Sr", "Sr", "Sr", "Mo", "Mo", "Mo", "O", "O", "O", "O", "O", "O", "O", "O", "O", "O", "O", "O", "Sr", "Sr", "Sr", "Mo", "Mo", "Mo", "O", "O", "O", "O", "O", "O", "Mo", "Mo", "Mo", "Mo", "Mo", "Mo", "Mo", "Mo", "Mo", "Mo", "Mo", "Mo", "Mo", "Mo", "Mo", "Mo", "Mo", "Mo", "Mo", "Mo", "Mo", "Mo", "Mo", "Mo", "Mo", "Mo", "Mo", "Mo", "Mo", "Mo", "Mo", "Mo", "Mo", "Mo", "Mo", "Mo", "Mo", "Mo", "Mo", "Mo", "Mo", "Mo", "Mo", "Mo", "Mo", "Mo", "Mo", "Mo"], "positions_angstrom": [[0.824, 3.875, 5.501], [0.824, 9.26, 5.501], [0.824, 14.645, 5.501], [4.562, 1.513, 5.5], [4.562, 6.898, 5.5], [4.562, 12.282, 5.5], [2.694, 5.385, 6.461], [2.694, 10.77, 6.461], [2.694, 0.0, 6.461], [0.002, 2.693, 6.497], [0.002, 8.078, 6.497], [0.002, 13.463, 6.497], [4.092, 3.539, 7.417], [4.092, 8.924, 7.417], [4.092, 14.309, 7.417], [1.297, 1.846, 7.415], [1.297, 7.231, 7.415], [1.297, 12.615, 7.415], [4.119, 0.786, 8.418], [4.119, 6.171, 8.418], [4.119, 11.555, 8.418], [1.269, 4.599, 8.419], [1.269, 9.984, 8.419], [1.269, 15.368, 8.419], [2.693, 2.692, 9.389], [2.693, 8.077, 9.389], [2.693, 13.461, 9.389], [0.001, 16.154, 9.388], [0.001, 5.384, 9.388], [0.001, 10.769, 9.388], [4.629, 4.112, 10.367], [4.629, 9.497, 10.367], [4.629, 14.882, 10.367], [0.756, 1.272, 10.367], [0.756, 6.657, 10.367], [0.756, 12.041, 10.367], [3.447, 1.34, 11.441], [3.45, 6.695, 11.5], [3.474, 12.069, 11.389], [1.934, 4.075, 11.494], [1.939, 9.43, 11.436], [1.911, 14.857, 11.388], [-0.007, 2.689, 12.389], [0.01, 8.075, 12.388], [0.002, 13.459, 12.343], [2.668, 16.162, 12.315], [2.692, 5.382, 12.415], [2.722, 10.759, 12.312], [1.393, 0.719, 13.327], [1.424, 6.113, 13.424], [1.456, 11.506, 13.294], [3.959, 4.648, 13.424], [3.999, 10.05, 13.322], [3.934, 15.412, 13.294], [1.197, 3.215, 14.919], [1.53, 8.828, 14.885], [1.319, 14.056, 14.672], [3.872, 1.942, 14.9], [4.208, 7.563, 14.93], [4.084, 12.87, 14.684], [-0.036, -0.073, 15.214], [-0.003, 5.383, 15.347], [0.042, 10.829, 15.211], [2.579, 2.608, 15.899], [2.809, 8.161, 15.9], [2.698, 13.463, 15.627], [1.507, 1.136, 16.692], [2.121, 6.565, 16.629], [2.021, 11.819, 16.241], [3.273, 4.208, 16.626], [3.88, 9.637, 16.693], [3.358, 15.111, 16.245], [6.232, 23.0, 18.35], [7.212, 20.235, 18.404], [3.57, 22.847, 18.408], [4.547, 20.078, 18.351], [5.427, 17.588, 18.323], [6.276, 14.734, 18.504], [7.148, 12.17, 18.197], [8.158, 17.472, 18.34], [3.628, 14.752, 18.196], [4.502, 12.192, 18.503], [5.348, 25.492, 18.324], [8.006, 25.611, 18.344], [7.161, 24.227, 20.499], [8.085, 21.542, 20.49], [4.454, 24.258, 20.475], [5.393, 21.543, 20.472], [6.331, 18.827, 20.475], [7.208, 16.127, 20.5], [8.085, 13.466, 20.528], [3.624, 18.856, 20.5], [4.501, 16.18, 20.474], [5.393, 13.467, 20.5], [6.285, 10.754, 20.475], [3.578, 10.805, 20.502], [6.288, 22.886, 22.712], [7.185, 20.194, 22.712], [3.595, 22.886, 22.712], [4.493, 20.194, 22.712], [5.39, 17.502, 22.712], [6.288, 14.809, 22.712], [7.185, 12.117, 22.712], [8.083, 17.502, 22.712], [3.595, 14.809, 22.712], [4.493, 12.117, 22.712], [5.39, 25.579, 22.712], [8.083, 25.579, 22.712], [7.185, 24.232, 24.935], [8.083, 21.54, 24.935], [4.493, 24.232, 24.935], [5.39, 21.54, 24.935], [6.288, 18.848, 24.935], [7.185, 16.155, 24.935], [8.083, 13.463, 24.935], [3.596, 18.848, 24.935], [4.493, 16.155, 24.935], [5.39, 13.463, 24.935], [6.288, 10.771, 24.935], [3.596, 10.771, 24.935]]}, "structure_relaxed_by_DFT": {"cell_angstrom": [[5.385, 0.0, 0.0], [0.0, 16.154, 0.0], [0.0, 0.0, 30.435]], "elements": ["O", "O", "O", "O", "O", "O", "Sr", "Sr", "Sr", "Mo", "Mo", "Mo", "O", "O", "O", "O", "O", "O", "O", "O", "O", "O", "O", "O", "Sr", "Sr", "Sr", "Mo", "Mo", "Mo", "O", "O", "O", "O", "O", "O", "O", "O", "O", "O", "O", "O", "Sr", "Sr", "Sr", "Mo", "Mo", "Mo", "O", "O", "O", "O", "O", "O", "O", "O", "O", "O", "O", "O", "Sr", "Sr", "Sr", "Mo", "Mo", "Mo", "O", "O", "O", "O", "O", "O", "Mo", "Mo", "Mo", "Mo", "Mo", "Mo", "Mo", "Mo", "Mo", "Mo", "Mo", "Mo", "Mo", "Mo", "Mo", "Mo", "Mo", "Mo", "Mo", "Mo", "Mo", "Mo", "Mo", "Mo", "Mo", "Mo", "Mo", "Mo", "Mo", "Mo", "Mo", "Mo", "Mo", "Mo", "Mo", "Mo", "Mo", "Mo", "Mo", "Mo", "Mo", "Mo", "Mo", "Mo", "Mo", "Mo", "Mo", "Mo"], "positions_angstrom": [[0.824, 3.875, 5.501], [0.824, 9.26, 5.501], [0.824, 14.645, 5.501], [4.562, 1.513, 5.5], [4.562, 6.898, 5.5], [4.562, 12.282, 5.5], [2.694, 5.385, 6.461], [2.694, 10.77, 6.461], [2.694, 0.0, 6.461], [0.002, 2.693, 6.497], [0.002, 8.078, 6.497], [0.002, 13.463, 6.497], [4.092, 3.539, 7.417], [4.092, 8.924, 7.417], [4.092, 14.309, 7.417], [1.297, 1.846, 7.415], [1.297, 7.231, 7.415], [1.297, 12.615, 7.415], [4.119, 0.786, 8.418], [4.119, 6.171, 8.418], [4.119, 11.555, 8.418], [1.269, 4.599, 8.419], [1.269, 9.984, 8.419], [1.269, 15.368, 8.419], [2.693, 2.692, 9.389], [2.693, 8.077, 9.389], [2.693, 13.461, 9.389], [0.001, 16.154, 9.388], [0.001, 5.384, 9.388], [0.001, 10.769, 9.388], [4.629, 4.112, 10.367], [4.629, 9.497, 10.367], [4.629, 14.882, 10.367], [0.756, 1.272, 10.367], [0.756, 6.657, 10.367], [0.756, 12.041, 10.367], [3.456, 1.329, 11.375], [3.46, 6.685, 11.426], [3.482, 12.05, 11.336], [1.927, 4.084, 11.426], [1.934, 9.438, 11.384], [1.906, 14.871, 11.339], [-0.019, 2.7, 12.471], [0.022, 8.07, 12.473], [0.002, 13.462, 12.381], [2.669, 16.171, 12.276], [2.694, 5.384, 12.358], [2.724, 10.752, 12.28], [1.406, 0.734, 13.286], [1.429, 6.115, 13.357], [1.455, 11.502, 13.245], [3.96, 4.655, 13.356], [3.991, 10.042, 13.291], [3.941, 15.428, 13.241], [1.271, 3.323, 14.718], [1.494, 8.804, 14.741], [1.323, 14.099, 14.533], [3.896, 1.97, 14.739], [4.117, 7.446, 14.716], [4.075, 12.834, 14.525], [-0.036, -0.049, 15.185], [0.003, 5.385, 15.297], [0.051, 10.832, 15.191], [2.588, 2.648, 15.743], [2.803, 8.126, 15.741], [2.701, 13.465, 15.465], [1.544, 1.219, 16.521], [2.041, 6.568, 16.508], [2.026, 11.859, 16.126], [3.35, 4.206, 16.509], [3.852, 9.551, 16.519], [3.383, 15.072, 16.125], [6.209, 22.972, 18.222], [7.214, 20.24, 18.284], [3.567, 22.842, 18.284], [4.571, 20.11, 18.223], [5.451, 17.59, 18.209], [6.239, 14.729, 18.4], [7.11, 12.131, 18.083], [8.16, 17.441, 18.248], [3.67, 14.795, 18.076], [4.547, 12.198, 18.402], [5.33, 25.491, 18.209], [8.007, 25.642, 18.247], [7.143, 24.214, 20.383], [8.083, 21.541, 20.382], [4.462, 24.251, 20.372], [5.391, 21.541, 20.37], [6.319, 18.83, 20.372], [7.22, 16.142, 20.385], [8.082, 13.463, 20.416], [3.639, 18.868, 20.384], [4.509, 16.177, 20.386], [5.39, 13.464, 20.391], [6.273, 10.75, 20.387], [3.563, 10.785, 20.386], [6.289, 22.888, 22.582], [7.186, 20.195, 22.582], [3.597, 22.888, 22.582], [4.494, 20.195, 22.582], [5.392, 17.503, 22.582], [6.289, 14.81, 22.582], [7.186, 12.118, 22.582], [8.084, 17.503, 22.582], [3.597, 14.81, 22.582], [4.494, 12.118, 22.582], [5.392, 25.58, 22.582], [8.084, 25.58, 22.582], [7.186, 24.234, 24.805], [8.084, 21.541, 24.805], [4.494, 24.234, 24.805], [5.392, 21.541, 24.805], [6.289, 18.849, 24.805], [7.186, 16.157, 24.805], [8.084, 13.464, 24.805], [3.597, 18.849, 24.805], [4.494, 16.157, 24.805], [5.392, 13.464, 24.805], [6.289, 10.772, 24.805], [3.597, 10.772, 24.805]]}, "notes_on_the_results": {"warnings": ["The ceramic's top, from which the height is taken, is at its highest O, and 0.27 Å above the bare face's. Of the atoms in its outer 1 Å, 4 of 6 O have risen by 0.25 to 0.27 Å, 3 of 3 Mo have risen by 0.21 to 0.49 Å, 2 of 6 O have sunk by 0.13 Å and 2 of 3 Sr have sunk by 0.11 to 0.12 Å. The rest have kept their heights within 0.1 Å.", "The ceramic itself would cleave for less than the work of adhesion, at 1.33 J/m²."]}, "run_times": ["search of a film's placings with PET-MAD (120 atoms): 144 s on 16 vCPUs (AMD EPYC).", "r²SCAN+rVV10 relaxation of a slab, 5 runs (48 to 120 atoms): 33 to 465 s each on 16 vCPUs (AMD EPYC).", "r²SCAN+rVV10 levels of a slab (120 atoms): 78 s on 16 vCPUs (AMD EPYC)."]}